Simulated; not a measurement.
{"conductor": "WSi2 (C11b)", "space_group": "I4/mmm (139)", "shape": "a free-standing (110) film", "atoms_in_the_bare_cut's_repeat": "W3Si6", "cover_on_the_upper_face": "N", "nominal_thickness_nm_at_r²SCAN's_lattice": 0.68, "series": ["The (110) films of WSi2 (C11b), with N on the upper face", "Covers on the 0.68 nm (110) film of WSi2 (C11b)"], "about": "The ballistic conductance counts the channels that are open along the current, with the atoms at rest. It's the most that this perfect periodic structure could pass, with ideal contacts, and isn't a resistivity: a real line conducts far less once it's longer than a mean free path, and roughness can scatter its surface's states most.", "method": "Plane-wave PAW DFT in VASP, in r²SCAN, PBEsol, RPBE and PBEsol+SOC, at 450 eV, with the datasets N, Si and W_sv, about 13 Å of vacuum and no dipole correction. The structure is r²SCAN's, and in PBEsol and RPBE it's scaled evenly to that method's own bulk volume, without being relaxed again. PBEsol+SOC adds spin–orbit coupling to PBEsol's converged potential, without further self-consistency. The self-consistent run, which gives the work function, has a Gaussian smearing of 0.06 eV, and k-points that span 60 Å or more. In its fixed potential we took the bands and their slopes at 208 k-points in r²SCAN. Our own script then continued each level linearly across its cell of that mesh, found the chemical potential at 300 K, and averaged the number of open channels over the electrons' energies. The bulk's values are calculated likewise, along the same direction. The nominal thickness is that of a layer that holds the conductor's atoms at the bulk's mean volume for an atom. The adsorption energy is over the bare film and half of a molecule of N2, at 0 K and with no zero-point energy, so a negative one binds. 1 fΩ m² is 10⁻¹⁵ Ω m², and one quantum is 77.5 µS.", "structure_found_by": "It's a flat cut through the crystal. It keeps r²SCAN's bulk lattice along its plane, in the shortest repeat. PBEsol relaxed all its atoms, both as cut and from a shaken start with no symmetry. The shaken one ended no lower, to within 5 meV, so r²SCAN then relaxed the other. Longer repeats and other packings weren't searched, so it needn't be the lowest form, and a real film might reconstruct or break up. One N atom in each repeat was then set on the upper face at 6 places in turn, and the whole film was shaken and relaxed in PBEsol. Those ended up to 1.36 eV apart, and r²SCAN relaxed the lowest, in any symmetry that it nearly had and that cost it no energy. Other coverages, other orders and starts beneath the face weren't tried. The cover has one atom in each repeat of the bare film, or 5.6 per nm². It's perfectly ordered, so it changes the bands but scatters nothing. Its atoms lie 4.5 Å apart, in rows that are 3.9 Å apart and run at 0° to [1-1-1] and 60° to [1-10]. r²SCAN's relaxation has 0.1 eV of smearing, and k-points that span 40 Å or more. With those it also tried a start with parallel moments and one with mixed signs. No moment of 0.1 μB stayed that lowers the cell by 3 meV, so the final runs start with no spin.", "tests": "Our sums gave free electrons' exact conductance within 1% in one, two and three dimensions, but they can miscount at a node or a small gap, usually upwards, unless the mesh there is very fine. Several metals' bulk conductances are within about 1% of those that a second code, our DFT code, gave by another method, and CoSi's and CuAl2's within 3%. A finer mesh moved most tested bulks' by at most about 1%. In seven films, of Cu, Ru, Mo, NiAl, MoP, CoSi and NbAs, a cutoff of 600 eV, 5 Å more vacuum, denser k-points or a finer mesh for the bands moved r²SCAN's conductance by at most 1.1%, its excess energy by 0.4% and its work function by 0.03 eV (0.7%). ", "lab_check": "The conductance hasn't been checked against measurements. The work functions missed our check, on 24 clean faces of ten elements, in films of 1.5 nm or more, against Derry, Kern and Worth's recommended values (as arXiv:1902.07811 quotes them). On average r²SCAN's were 0.28 eV (5.9%) off, PBEsol's 0.20 eV (4.2%) and RPBE's 0.41 eV (8.7%), mostly too low, where our mark was 5%. Their changes between faces were 38 to 43% off, against a mark of 35%, though about 89% had the right sign.", "results": {"r²SCAN": {"ballistic_conductance_along": {"[1-1-1]": {"in_quanta_of_2e2_over_h_per_nm_of_width": 6.21, "per_area_of_the_cross_section_per_fOhm_m2": 0.706, "the_bulk's_per_fOhm_m2": 0.152, "over_the_bulk's": 4.63, "over_the_bare_film's": 0.875, "quanta_with_the_chemical_potential_shifted_by_eV": {"-0.2": 6.38, "-0.1": 5.89, "+0.1": 5.69, "+0.2": 4.64}, "conductivity_over_the_bulk's_if_all_states_had_one_lifetime": 2.17}, "[1-10]": {"in_quanta_of_2e2_over_h_per_nm_of_width": 5.85, "per_area_of_the_cross_section_per_fOhm_m2": 0.665, "the_bulk's_per_fOhm_m2": 0.131, "over_the_bulk's": 5.07, "over_the_bare_film's": 0.836, "quanta_with_the_chemical_potential_shifted_by_eV": {"-0.2": 4.88, "-0.1": 5.43, "+0.1": 5.53, "+0.2": 4.71}, "conductivity_over_the_bulk's_if_all_states_had_one_lifetime": 2.29}}, "density_of_states_at_the_chemical_potential_per_eV_and_atom_of_the_conductor": 0.64, "the_bulk's_density_of_states": 0.0638, "mean_of_the_two_faces'_work_functions_eV": 4.92, "adsorption_energy_eV_per_atom": -0.48}, "PBEsol": {"lengths_scaled_by": 0.9988, "ballistic_conductance_along": {"[1-1-1]": {"in_quanta_of_2e2_over_h_per_nm_of_width": 6.62, "per_area_of_the_cross_section_per_fOhm_m2": 0.753, "the_bulk's_per_fOhm_m2": 0.168, "over_the_bulk's": 4.49, "over_the_bare_film's": 0.897, "quanta_with_the_chemical_potential_shifted_by_eV": {"-0.2": 6.82, "-0.1": 6.38, "+0.1": 5.96, "+0.2": 4.93}, "conductivity_over_the_bulk's_if_all_states_had_one_lifetime": 2.08}, "[1-10]": {"in_quanta_of_2e2_over_h_per_nm_of_width": 6.2, "per_area_of_the_cross_section_per_fOhm_m2": 0.705, "the_bulk's_per_fOhm_m2": 0.138, "over_the_bulk's": 5.13, "over_the_bare_film's": 0.845, "quanta_with_the_chemical_potential_shifted_by_eV": {"-0.2": 5.02, "-0.1": 5.38, "+0.1": 5.78, "+0.2": 5.06}, "conductivity_over_the_bulk's_if_all_states_had_one_lifetime": 2.29}}, "density_of_states_at_the_chemical_potential_per_eV_and_atom_of_the_conductor": 0.717, "the_bulk's_density_of_states": 0.073, "mean_of_the_two_faces'_work_functions_eV": 4.99, "adsorption_energy_eV_per_atom": -0.63}, "RPBE": {"lengths_scaled_by": 1.0097, "ballistic_conductance_along": {"[1-1-1]": {"in_quanta_of_2e2_over_h_per_nm_of_width": 6.29, "per_area_of_the_cross_section_per_fOhm_m2": 0.707, "the_bulk's_per_fOhm_m2": 0.159, "over_the_bulk's": 4.44, "over_the_bare_film's": 0.86, "quanta_with_the_chemical_potential_shifted_by_eV": {"-0.2": 6.67, "-0.1": 6.22, "+0.1": 5.68, "+0.2": 4.8}, "conductivity_over_the_bulk's_if_all_states_had_one_lifetime": 2.06}, "[1-10]": {"in_quanta_of_2e2_over_h_per_nm_of_width": 5.8, "per_area_of_the_cross_section_per_fOhm_m2": 0.653, "the_bulk's_per_fOhm_m2": 0.133, "over_the_bulk's": 4.91, "over_the_bare_film's": 0.793, "quanta_with_the_chemical_potential_shifted_by_eV": {"-0.2": 5.16, "-0.1": 5.28, "+0.1": 5.47, "+0.2": 4.79}, "conductivity_over_the_bulk's_if_all_states_had_one_lifetime": 2.22}}, "density_of_states_at_the_chemical_potential_per_eV_and_atom_of_the_conductor": 0.71, "the_bulk's_density_of_states": 0.0739, "mean_of_the_two_faces'_work_functions_eV": 4.81, "adsorption_energy_eV_per_atom": -0.22}, "PBEsol+SOC": {"lengths_scaled_by": 0.9988, "ballistic_conductance_along": {"[1-1-1]": {"in_quanta_of_2e2_over_h_per_nm_of_width": 5.83, "per_area_of_the_cross_section_per_fOhm_m2": 0.664, "the_bulk's_per_fOhm_m2": 0.164, "over_the_bulk's": 4.05, "over_the_bare_film's": 0.859, "quanta_with_the_chemical_potential_shifted_by_eV": {"-0.2": 5.97, "-0.1": 5.65, "+0.1": 5.45, "+0.2": 4.59}, "conductivity_over_the_bulk's_if_all_states_had_one_lifetime": 1.79}, "[1-10]": {"in_quanta_of_2e2_over_h_per_nm_of_width": 5.52, "per_area_of_the_cross_section_per_fOhm_m2": 0.628, "the_bulk's_per_fOhm_m2": 0.132, "over_the_bulk's": 4.76, "over_the_bare_film's": 0.845, "quanta_with_the_chemical_potential_shifted_by_eV": {"-0.2": 4.75, "-0.1": 4.8, "+0.1": 5.35, "+0.2": 4.71}, "conductivity_over_the_bulk's_if_all_states_had_one_lifetime": 1.94}}, "density_of_states_at_the_chemical_potential_per_eV_and_atom_of_the_conductor": 0.732, "the_bulk's_density_of_states": 0.073}}, "agreement_on_the_conductance_per_area": {"[1-1-1]": {"range_across_methods_as_percent_of_their_mean": 13, "it_is": "above the bulk's in every method"}, "[1-10]": {"range_across_methods_as_percent_of_their_mean": 12, "it_is": "above the bulk's in every method"}}, "inside_the_film": {"about": "In r²SCAN. The shares of the conductance along [1-1-1] weigh each state by its projections on the atoms' spheres, which favour d orbitals.", "layers": 3, "spacings_of_the_top_layers_in_the_bulk_and_here_A": [[2.273, 2.33], [2.273, 2.261]], "the_cover": {"atoms_per_nm2": 5.6, "height_over_the_conductor's_highest_atom_A": 1.06, "bonds_within_1.25_times_its_shortest_A": {"Si": [1.84, 1.84], "W": [2.0]}, "percent_of_the_conductance": 4.7}, "percent_of_the_conductance_by_layer_from_the_top": [["WSi2", 33.4], ["WSi2", 22.3], ["WSi2", 39.6]]}, "structure_in_r²SCAN": {"repeat_A": [[4.5148, 0.0, 0.0], [2.227, 3.9273, 0.0]], "currents'_directions": {"[1-1-1]": [1.0, 0.0, 0.0], "[1-10]": [0.503, -0.864, 0.0]}, "atoms_A": [["Si", 4.368, 2.491, 7.459], ["Si", 2.203, 1.23, 7.459], ["W", -0.082, -0.109, 7.616], ["Si", 1.026, 0.581, 9.757], ["Si", 5.514, 3.195, 9.757], ["W", 3.269, 1.889, 9.803], ["Si", 4.444, 2.402, 12.187], ["Si", 2.243, 1.12, 12.187], ["W", -0.045, -0.173, 11.934], ["N", 2.942, 2.451, 13.247]]}, "run_times": ["r²SCAN relaxation of a bulk crystal, in VASP, 2 runs (3 atoms): 59 to 133 s each on 16 vCPUs (AMD EPYC, Intel Xeon).", "r²SCAN bands of a bulk crystal, in VASP (3 atoms): 1,541 s on 32 vCPUs (Intel Xeon).", "PBEsol relaxation of a bulk crystal, in VASP, 2 runs (3 atoms): 16 to 63 s each on 16 vCPUs (AMD EPYC, Intel Xeon).", "PBEsol bands of a bulk crystal, in VASP (3 atoms): 377 s on 32 vCPUs (Intel Xeon).", "RPBE relaxation of a bulk crystal, in VASP, 2 runs (3 atoms): 25 to 100 s each on 16 vCPUs (AMD EPYC, Intel Xeon).", "RPBE bands of a bulk crystal, in VASP (3 atoms): 729 s on 32 vCPUs (AMD EPYC).", "PBEsol bands with spin–orbit coupling of a bulk crystal, in VASP (3 atoms): 2,118 s on 32 vCPUs (Intel Xeon).", "PBEsol relaxation of a film, in VASP, 9 runs (9 to 10 atoms): 64 to 827 s each on 16 vCPUs (AMD EPYC, Intel Xeon).", "r²SCAN relaxation of a film, in VASP, 2 runs (9 to 10 atoms): 307 to 855 s each on 16 vCPUs (AMD EPYC, Intel Xeon).", "r²SCAN single point of a film, in VASP, 5 runs (9 to 10 atoms): 175 to 746 s each on 16 vCPUs (AMD EPYC).", "r²SCAN bands of a film, in VASP, 2 runs (9 to 10 atoms): 1,118 to 1,323 s each on 16 vCPUs (AMD EPYC).", "r²SCAN single point of a bulk crystal, in VASP (3 atoms): 194 s on 16 vCPUs (AMD EPYC).", "PBEsol bands of a film, in VASP, 2 runs (9 to 10 atoms): 392 to 520 s each on 16 vCPUs (AMD EPYC).", "PBEsol single point of a bulk crystal, in VASP (3 atoms): 129 s on 16 vCPUs (Intel Xeon).", "RPBE bands of a film, in VASP, 2 runs (9 to 10 atoms): 369 to 550 s each on 16 vCPUs (AMD EPYC, Intel Xeon).", "RPBE single point of a bulk crystal, in VASP (3 atoms): 82 s on 16 vCPUs (Intel Xeon).", "PBEsol bands with spin–orbit coupling of a film, in VASP, 2 runs (9 to 10 atoms): 1,602 to 1,812 s each on 16 vCPUs (AMD EPYC).", "PBEsol relaxation of a film, in VASP, which ended unfinished, 2 runs (10 atoms): 1,432 to 1,550 s each on 16 vCPUs (AMD EPYC, Intel Xeon).", "r²SCAN relaxation of a molecule, in VASP, 2 runs (2 atoms): 21 to 35 s each on 16 vCPUs (AMD EPYC).", "r²SCAN single point of a molecule, in VASP (2 atoms): 20 s on 16 vCPUs (AMD EPYC).", "PBEsol single point of a film, in VASP (9 atoms): 73 s on 16 vCPUs (AMD EPYC).", "PBEsol relaxation of a molecule, in VASP, 2 runs (2 atoms): 8 to 25 s each on 16 vCPUs (AMD EPYC, Intel Xeon).", "PBEsol single point of a molecule, in VASP (2 atoms): 11 s on 16 vCPUs (AMD EPYC).", "RPBE single point of a film, in VASP (9 atoms): 96 s on 16 vCPUs (AMD EPYC).", "RPBE relaxation of a molecule, in VASP, 2 runs (2 atoms): 7 to 18 s each on 16 vCPUs (AMD EPYC, Intel Xeon).", "RPBE single point of a molecule, in VASP (2 atoms): 19 s on 16 vCPUs (AMD EPYC)."]}